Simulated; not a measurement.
{"formula": "Cd4SiS6", "space_group": "Cc", "property": "surface energy and band edges", "of": {"face": "(0 0 1)", "terminations": ["S, with Cd at 0.18 Å beneath it as cut", "Cd2S, with S at 0.80 Å beneath it as cut"]}, "method": {"name": "r²SCAN on a slab", "program": "dft"}, "notes": ["The slab's two sides differ, so its energy and stress are their means, and any pair of numbers is in the order of the terminations.", "The slab is bare and stoichiometric. A learned potential (PET-OMat) chose its cut.", "The remaining notes are on the crystal's structure and ground state.", "The gap in r²SCAN is typically 20 to 30% too narrow, by our tests."], "caution": "Some of these results are doubtful; see the notes after them.", "values": {"mean_surface_energy_J_per_m2": null, "ionisation_energy_eV": null, "electron_affinity_eV": null}, "structure": {"cell": {"a": 12.432, "b": 7.097, "c": 12.457, "beta": 110.54}, "sites": [["Cd", "4a", 0, 0.0774, 0], ["Cd", "4a", 0.1319, 0.3023, 0.3446], ["Cd", "4a", 0.3167, 0.3879, 0.6926], ["Cd", "4a", 0.3441, 0.1056, 0.0043], ["Si", "4a", 0.0674, 0.23, 0.7549], ["S", "4a", 0.1116, 0.4719, 0.6768], ["S", "4a", 0.1373, 0.0131, 0.2068], ["S", "4a", 0.1405, 0.2703, 0.9354], ["S", "4a", 0.3222, 0.2485, 0.507], ["S", "4a", 0.3863, 0.2617, 0.2031], ["S", "4a", 0.4485, 0.2707, 0.8862]], "relaxed_in": "r²SCAN", "starting_structure": "a measured one from the Crystallography Open Database", "slab": {"atoms": 44, "thickness_A": 23.3, "surface_cell": {"a": 7.1, "b": 7.16, "gamma": 60.3}}}, "ground_state": {"method": "r²SCAN", "program": "dft", "energy_above_hull_meV_per_atom": 0, "magnetic_order": "none"}, "notes_on_the_results": {"notes": ["As cut, the slab has an electric field inside, from a polar cut or from charge that passes between its sides, and it wasn't relaxed. Another termination of this face needn't have one. Such a field tilts a slab's levels, and makes its energy depend on its thickness. So its figures are unreliable, and none is given as a value.", "The cut breaks 6.8 Cd–S (2.54 to 2.59 Å) bonds per nm², besides 2.3 Cd–S (3.31 Å) contacts, for the two new faces together."], "on_the_method": {"known_error": "None applies, since it gives no value."}}, "run_times": {"this_property": ["The learned potential PET-OMat, first guess at the structure, which DFT may not use (22 atoms): 12 s on 4 vCPUs (AMD EPYC).", "The learned potential PET-OMat, screening and relaxations of candidate slabs, 6 runs (at most 128 atoms): from 73 s (1 face) to 5.8 min (14 faces) on 16 vCPUs, summing to 22 min.", "r²SCAN single point, 30 runs: from 15 s (44 atoms, 20 k-points) to 6.5 min (132 atoms, 20 k-points, cell with vacuum) on 16 vCPUs (AMD EPYC), summing to 61 min.", "r²SCAN single point, 6 runs (22 atoms): from 36 s (24 k-points) to 67 s (30 k-points) on 4 vCPUs (Intel Xeon), summing to 5.1 min.", "r²SCAN single point with band energies, 2 runs (22 atoms, bands at 1 k-point): 30 s (15 k-points) and 44 s (24 k-points) on 4 vCPUs (Intel Xeon).", "HSE06 single point (22 atoms, 24 k-points): 34 s on 32 vCPUs (Intel Xeon).", "Together these used 23 vCPU-hours.", "These runs were for 9 cuts of its faces together."]}}